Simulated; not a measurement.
{"formula": "C15H16IN3O5", "space_group": "P-1", "property": "orbital make-up of the electronic states", "method": {"name": "r²SCAN+rVV10, with Löwdin's projections of the states", "program": "our DFT code", "known_error": "In our tests on 61 crystals, our DFT code and VASP agreed within 0.05 eV on a centre and 1 point on a share nine times in ten, but another choice of orbitals often changes a share by 10 to 60% of itself, and typically moves a centre by 0.1 eV, or by 0.3 for an early metal's d and 0.7 for a metal's p."}, "notes": ["Our DFT code projects the states on free atoms' orbitals, made orthogonal by Löwdin's method, and our own script averages over energy, so counts and shares are approximate.", "A shell's centre is the mean energy of the middle 80% of its filled states, over all its element's atoms, and its marks are the means around their 10% and 90% points. Its count includes its share of the bonds, so a formally empty shell has one too.", "What a shell has below the lowest energy that is counted, as in the 2s bands of N, O and F, is left out, so its count can be short.", "Energies are from the valence-band top, and states are counted down to −12 eV. A shell may have gaps between its marks, so its centre is a mean and needn't be a level. Weight in a distant band can pull a mark far out, and the centre too.", "The shares of the highest filled and the lowest empty state are means over any states that are degenerate with them. Those within 0.3 eV can differ, since a flatter band nearby can outweigh that state.", "The rest of the states lies in shells that aren't named, such as most elements' outer s, or in no orbital, as between the atoms.", "These states are calculated without spin–orbit coupling, which would split I 5p.", "The remaining notes are on the crystal's structure and ground state.", "In a crystal of molecules, the gap in r²SCAN+rVV10 was typically 35 to 45% narrower than by G₀W₀ in our tests.", "With spin–orbit coupling a gap in r²SCAN+rVV10 is usually too narrow, so it needn't be nearer the real one than the gap without."], "caution": "The crystal's structure or ground state is in some doubt; see the notes after the results.", "values": {"filled_shells": {"C 2p": {"electrons_per_atom": 2.7, "centre_eV": -4.73, "lower_mark_eV": -9.1, "upper_mark_eV": -0.9}, "H 1s": {"electrons_per_atom": 0.7, "centre_eV": -5.09, "lower_mark_eV": -9.5, "upper_mark_eV": -2.1}, "O 2p": {"electrons_per_atom": 4.4, "centre_eV": -3.66, "lower_mark_eV": -7.5, "upper_mark_eV": -0.9}, "N 2p": {"electrons_per_atom": 3.1, "centre_eV": -4.34, "lower_mark_eV": -9.8, "upper_mark_eV": -1.1}, "I 5p": {"electrons_per_atom": 5.0, "centre_eV": -0.82, "lower_mark_eV": -3.4, "upper_mark_eV": -0.1}}, "shares_within_0.3_eV_of_the_valence_band_top_percent": {"I 5p": 47, "C 2p": 45, "O 2p": 4, "N 2p": 2, "H 1s": 1, "the rest": 1}, "shares_within_0.3_eV_of_the_conduction_band_bottom_percent": {"C 2p": 51, "O 2p": 22, "N 2p": 18, "I 5p": 3, "H 1s": 1, "the rest": 5}, "shares_of_the_highest_filled_state_percent": {"I 5p": 58, "C 2p": 33, "O 2p": 5, "N 2p": 1, "H 1s": 1, "the rest": 1}, "shares_of_the_lowest_empty_state_percent": {"C 2p": 48, "O 2p": 20, "N 2p": 19, "I 5p": 6, "H 1s": 2, "the rest": 6}}, "structure": {"cell": {"a": 7.926, "b": 9.546, "c": 11.003, "alpha": 105.95, "beta": 92.32, "gamma": 98.43}, "sites": [["C", "2i", 0.0092, 0.2718, 0.2797], ["C", "2i", 0.0119, 0.5794, 0.736], ["C", "2i", 0.024, 0.6086, 0.1546], ["C", "2i", 0.0599, 0.4755, 0.1695], ["C", "2i", 0.0852, 0.3139, 0.7674], ["C", "2i", 0.1176, 0.4987, 0.6557], ["C", "2i", 0.1552, 0.367, 0.6717], ["C", "2i", 0.1675, 0.0583, 0.2626], ["C", "2i", 0.1734, 0.2107, 0.2428], ["C", "2i", 0.2468, 0.9398, 0.7598], ["C", "2i", 0.2714, 0.9377, 0.6268], ["C", "2i", 0.2991, 0.7859, 0.4225], ["C", "2i", 0.3259, 0.0352, 0.8734], ["C", "2i", 0.3923, 0.6228, 0.9561], ["C", "2i", 0.4654, 0.162, 0.8949], ["H", "2i", 0.0072, 0.7268, 0.6223], ["H", "2i", 0.0822, 0.6526, 0.0827], ["H", "2i", 0.0856, 0.9792, 0.1831], ["H", "2i", 0.113, 0.2101, 0.7784], ["H", "2i", 0.143, 0.4145, 0.1069], ["H", "2i", 0.1727, 0.5411, 0.5816], ["H", "2i", 0.1821, 0.0632, 0.4438], ["H", "2i", 0.2018, 0.2067, 0.1461], ["H", "2i", 0.2031, 0.8281, 0.3758], ["H", "2i", 0.2393, 0.3061, 0.6103], ["H", "2i", 0.2937, 0.0253, 0.2573], ["H", "2i", 0.2742, 0.6625, 0.9391], ["H", "2i", 0.2919, 0.668, 0.3799], ["H", "2i", 0.3799, 0.571, 0.0327], ["H", "2i", 0.4265, 0.8448, 0.4202], ["H", "2i", 0.4231, 0.5472, 0.8696], ["O", "2i", 0.0937, 0.0497, 0.376], ["O", "2i", 0.2622, 0.8012, 0.5534], ["O", "2i", 0.3009, 0.049, 0.5929], ["O", "2i", 0.436, 0.8202, 0.1827], ["O", "2i", 0.4677, 0.2548, 0.0112], ["N", "2i", 0.1332, 0.8419, 0.7961], ["N", "2i", 0.1403, 0.8747, 0.9234], ["N", "2i", 0.2574, 0.9899, 0.9701], ["I", "2i", 0.3904, 0.361, 0.3583]], "relaxed_in": "r²SCAN+rVV10", "starting_structure": "a measured one from the Crystallography Open Database"}, "ground_state": {"method": "r²SCAN+rVV10", "program": "our DFT code", "energy_above_hull_meV_per_atom": 296, "magnetic_order": "none"}, "notes_on_the_results": {"notes": ["The remaining notes are on the crystal's structure and ground state.", "The ground state's band edges weren't searched for again with spin–orbit coupling, so its gap with that may be too wide."]}, "run_times": {"this_property": ["Our DFT code, r²SCAN+rVV10 single point with density of states (80 atoms, 36 k-points, 252-point k-mesh for the density of states): 5.6 min on 16 vCPUs (Intel Xeon)."]}}